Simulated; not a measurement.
{"formula": "Zn7P10", "space_group": "Fdd2", "property": "self-trapping of a carrier as a small polaron", "of": {"carrier": "hole"}, "method": {"name": "r²SCAN supercell at one k-point, searched from several distortions in PBEsol, with the carrier's self-interaction avoided by taking its energy from an orbital of the distorted, neutral cell and its forces from a run with a twentieth of it", "program": "VASP 6.6.1, with our DFT code for the permittivities", "known_error": "In 34 cases in oxides and halides, of which only three were free holes, it agreed with measurement on whether a carrier traps itself."}, "notes": ["Only a few of the crystal's bonds and sites were distorted, so a trap elsewhere isn't ruled out.", "The remaining notes are on the crystal's structure and ground state.", "The gap in r²SCAN is typically 20 to 30% too narrow, by our tests."], "structure": {"cell": {"a": 21.507, "b": 26.074, "c": 4.36}, "sites": [["Zn", "8a", 0, 0, 0], ["Zn", "16b", 0.0002, 0.2019, 0.4709], ["Zn", "16b", 0.1117, 0.2896, 0.6666], ["Zn", "16b", 0.1204, 0.4226, 0.2698], ["P", "16b", 0.036, 0.1376, 0.821], ["P", "16b", 0.0416, 0.0611, 0.6375], ["P", "16b", 0.0439, 0.4402, 0.8615], ["P", "16b", 0.0497, 0.3696, 0.5967], ["P", "16b", 0.0798, 0.2482, 0.2149]], "relaxed_in": "r²SCAN", "starting_structure": "a calculated one from the Materials Cloud three-dimensional crystals database, as copied in the data set Massive Atomic Diversity"}, "values": {"trapping_energy_eV": 0.0}, "ground_state": {"method": "r²SCAN", "program": "our DFT code", "energy_above_hull_meV_per_atom": 71, "magnetic_order": "none"}, "notes_on_the_results": {"notes": ["The supercell has 102 atoms, and its images lie 12.6 Å apart. In that cell, at one mean-value k-point, away from Γ, VASP relaxed seven starting distortions with PBEsol, in which none bound the hole, and then the likeliest of them with r²SCAN. In r²SCAN, at that k-point, the undistorted cell's highest filled orbital is 66% on P and 34% on Zn, counting only what lies within spheres about the atoms.", "No self-trapped hole was found. From the likeliest starting structure it spread too far to count as localised in both functionals, even when the forces that it exerts on the atoms were artificially increased. So the trapping energy is given as 0. A large polaron, wider than the cell, isn't ruled out.", "A starting distortion around a single atom was calculated for P, and for no other element. A lower state may have been missed, since the starting structures covered three of the five sites of P and none of the four sites of Zn. The valence-band top is mixed with Zn's 3d levels, which r²SCAN puts too high. That favours a free hole, so a hole that would trap itself may have been missed."]}, "run_times": {"this_property": ["Our DFT code, r²SCAN single point (34 atoms, 24 k-points): 27 s on 4 vCPUs (AMD EPYC).", "Our DFT code, r²SCAN DFPT Γ-point phonons, permittivity and Born charges with their ground state (34 atoms, 36 k-points, 243-point k-mesh for the density and further k-points of its own for the field's response): 6.6 min on 16 vCPUs (AMD EPYC).", "pydefect, finite-size charge corrections: 3 s on 4 vCPUs (AMD EPYC)."]}}